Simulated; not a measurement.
{"formula": "Sr2SeS", "space_group": "R-3m", "property": "phonon spectrum", "method": {"name": "harmonic phonons by finite displacements in r²SCAN+rVV10", "program": "The DFT code for the forces and phonopy 4.13 for the interpolation, with our own scripts for the force constants and sums", "known_error": "In our tests of r²SCAN on insulators without moments, the highest optical frequency at Γ, without any longitudinal shift, was typically 1.3% from the measured one (91 crystals) and the entropy at 298 K 1.2% (62), with nine in ten within about 6 and 4%, but one soft polar mode was 30% too low."}, "notes": ["The force constants are from frozen waves at 8 distinct wavevectors, on a superlattice that is at least 17 Å across.", "The LO–TO splitting is from Born charges and ε∞ found by perturbation theory with r²SCAN.", "The optical frequencies at Γ are without the shift of the longitudinal modes.", "The sums over the modes are given whether or not the crystal survives to each temperature, and leave out anharmonicity and thermal expansion.", "An instability between the calculated wavevectors could be missed, as could a weak one to a uniform strain.", "The Debye temperature is that of a Debye spectrum with the same mean frequency, and can lie far from the usual one, which rests on the sound waves.", "The dispersion's lines are in the reciprocal axes of the conventional cell, and run from Γ up to the wave that doubles the primitive cell. A point with * is interpolated, which is least sure for the lowest branches, and can make a real mode imaginary. At ζ = 0 the longitudinal modes have their shift for that direction.", "Wavevectors q are in the reciprocal axes of the conventional cell.", "The remaining notes are on the crystal's structure and ground state.", "The gap in r²SCAN+rVV10 is typically 20 to 30% too narrow, by our tests."], "structure": {"cell": {"a": 4.332, "c": 21.243}, "sites": [["Sr", "6c", 0, 0, 0.2473], ["Se", "3a", 0, 0, 0], ["S", "3b", 0, 0, 0.5]], "relaxed_in": "r²SCAN+rVV10", "starting_structure": "a calculated one from the Materials Project"}, "values": {"has_imaginary_modes": false, "highest_frequency_cm-1": 269, "optical_frequencies_at_gamma_cm-1": [106, 106, 134, 134, 149, 176, 185, 185, 216], "highest_longitudinal_frequency_at_gamma_cm-1": 269, "frequencies_at_zone_boundary_cm-1": {"q = (0, 0, 3/2)": [65, 65, 74, 74, 94, 111, 139, 139, 186, 186, 205, 268], "q = (0, 1/2, 1)": [76, 76, 106, 106, 116, 138, 143, 156, 176, 190, 197, 226], "q = (1/2, 0, 1/2)": [82, 98, 99, 114, 119, 141, 142, 152, 165, 190, 197, 230]}, "dispersion_cm-1": {"(ζ, 0, 0)": {"ζ = 0": [0, 0, 0, 106, 106, 134, 144, 149, 176, 185, 216, 258], "ζ = 3/8*": [77, 91, 98, 110, 118, 135, 141, 147, 169, 189, 201, 237], "ζ = 3/4": [57, 57, 85, 104, 123, 136, 142, 157, 160, 188, 217, 226], "ζ = 9/8*": [48, 62, 82, 83, 95, 135, 139, 142, 174, 186, 214, 254], "ζ = 3/2": [76, 76, 106, 106, 116, 138, 143, 156, 176, 190, 197, 226]}, "(ζ, ζ, 0)": {"ζ = 0": [0, 0, 0, 106, 106, 134, 144, 149, 176, 185, 216, 258], "ζ = 1/6*": [61, 80, 99, 105, 113, 137, 140, 146, 165, 191, 206, 242], "ζ = 1/4": [85, 101, 102, 105, 126, 142, 143, 146, 162, 197, 201, 225], "ζ = 1/3*": [96, 102, 103, 110, 132, 142, 143, 149, 157, 195, 213, 213], "ζ = 1/2": [76, 76, 106, 106, 116, 138, 143, 156, 176, 190, 197, 226]}, "(0, 0, ζ)": {"ζ = 0": [0, 0, 0, 106, 106, 134, 134, 176, 180, 185, 185, 269], "ζ = 3/8*": [19, 19, 27, 102, 102, 135, 135, 163, 185, 185, 190, 269], "ζ = 3/4*": [37, 37, 53, 94, 94, 137, 137, 146, 185, 185, 198, 268], "ζ = 9/8*": [54, 54, 77, 84, 84, 126, 139, 139, 186, 186, 203, 268], "ζ = 3/2": [65, 65, 74, 74, 94, 111, 139, 139, 186, 186, 205, 268]}}, "density_of_states": {"bin_width_cm-1": 20, "percent_of_modes": [0, 1, 2, 7, 13, 14, 11, 20, 6, 10, 7, 6, 2, 0]}, "mean_frequency_cm-1": 141, "mean_frequency_by_element_cm-1": {"Sr": 120, "Se": 127, "S": 197}, "debye_temperature_of_the_mean_frequency_K": 271, "widest_gap_cm-1": 0, "zero_point_energy_meV_per_atom": 26.2, "vibrational_free_energy_meV_per_atom": {"50 K": 26, "100 K": 21, "200 K": 0, "298 K": -33, "600 K": -178, "1000 K": -430}, "vibrational_entropy_J_per_K_mol_atoms": {"50 K": 3.9, "100 K": 13.2, "200 K": 27.5, "298 K": 36.8, "600 K": 53.8, "1000 K": 66.5}, "isochoric_heat_capacity_J_per_K_mol_atoms": {"50 K": 8.7, "100 K": 17.7, "200 K": 22.7, "298 K": 23.9, "600 K": 24.7, "1000 K": 24.8}, "isochoric_specific_heat_at_298_K_J_per_g_K": 0.334, "mean_on_site_force_constant_N_per_m": {"Sr": 82, "Se": 81, "S": 76}, "rms_displacement_along_one_axis_at_298_K_Å": {"Sr": 0.093, "Se": 0.093, "S": 0.094}, "rms_displacement_along_one_axis_at_0_K_Å": {"Sr": 0.042, "Se": 0.043, "S": 0.054}, "rms_displacement_by_axis_at_298_K_Å": {"Sr": {"c": 0.093, "perpendicular to c": 0.093}, "Se": {"c": 0.092, "perpendicular to c": 0.093}, "S": {"c": 0.094, "perpendicular to c": 0.094}}}, "ground_state": {"method": "r²SCAN+rVV10", "program": "dft", "energy_above_hull_meV_per_atom": 6, "magnetic_order": "none"}, "notes_on_the_results": {"notes": ["The zone's boundary is listed only where a wave doubles the cell. The softest mode there has 58% of its kinetic energy on Sr and 42% on Se, and moves the atoms mostly perpendicular to c. Se moves furthest.", "The spectrum has no gap wider than 6 cm⁻¹."]}, "run_times": {"this_property": ["r²SCAN+rVV10 single point, 25 runs: from 7 s (4 atoms, 256 k-points) to 2.1 min (16 atoms, 64 k-points) on 4 vCPUs, summing to 17 min.", "r²SCAN+rVV10 single point, 9 runs: from 7 s (8 atoms, 128 k-points) to 19 s (16 atoms, 64 k-points) on 16 vCPUs, summing to 1.9 min.", "r²SCAN DFPT permittivity and Born charges with their ground state (4 atoms, 108 k-points, further k-points of its own for the field's response): 9 s on 4 vCPUs (Intel Xeon 6975P-C).", "phonopy, phonon spectrum and thermal properties from given force constants (4 atoms): 2 s on 4 vCPUs (AMD EPYC).", "phonopy, phonon density of states from given force constants (4 atoms): 2 s on 4 vCPUs (AMD EPYC).", "phonopy, phonon dispersion from given force constants (4 atoms): 2 s on 4 vCPUs (AMD EPYC).", "Together these used 98 vCPU-minutes."]}}